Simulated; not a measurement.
{"formula": "Ag3AuF6", "space_group": "P2_1/c", "property": "refractive index and optical absorption", "method": {"name": "r²SCAN by independent particles, moved to HSE06's gap, without excitons, local fields, phonons or spin–orbit coupling", "program": "dft", "known_error": "In our tests on 54 crystals with direct gaps over 1.2 eV, it missed the refractive index measured below the gap by 3% on average, while Abbe numbers were about a quarter too high, and absorption near the edge was often only half the measured."}, "notes": ["The onsets share the error of HSE06's gap. In our one test on a compound with trivalent Cu, Ag or Au, the mixed-valent AgO, HSE06's gap was a few tenths of an eV narrower than the measured one, though it often overstates other metals' gaps between d levels.", "Coordinates of k are in the reciprocal axes of the conventional cell.", "The remaining notes are on the crystal's structure and ground state.", "r²SCAN puts Cu's and Ag's filled d levels too high, so such a compound's gap is typically 1 to 2 eV too narrow, and can close."], "caution": "Some of these results are doubtful; see the notes after them.", "values": {"refractive_index_at_long_wavelengths": 2.0, "electronic_permittivity": 3.99, "refractive_index_at_589_nm": 2.35, "refractive_index_at_589_nm_by_polarisation": {"at 28° from c": 2.17, "at 52° from a": 2.41, "along b": 2.45}, "birefringence_at_long_wavelengths": 0.164, "birefringence_at_589_nm": 0.28, "abbe_number": null, "onset_of_direct_absorption_at_1_per_μm_eV": 2.24, "onset_above_band_gap_eV": 0.09, "onset_of_direct_absorption_at_10_per_μm_eV": 2.38, "direct_absorption_at_589_nm_per_μm": 0, "efficiency_of_an_ideal_solar_cell_0.5_μm_thick_by_direct_absorption_percent": 17.1}, "structure": {"cell": {"a": 6.427, "b": 6.038, "c": 8.489, "beta": 114.68}, "sites": [["Ag", "2a", 0, 0, 0], ["Ag", "4e", 0.1921, 0.0727, 0.7272], ["Au", "2d", 0.5, 0, 0.5], ["F", "4e", 0.0834, 0.1893, 0.4147], ["F", "4e", 0.3019, 0.7381, 0.4359], ["F", "4e", 0.4097, 0.0756, 0.2557]], "relaxed_in": "r²SCAN", "starting_structure": "a calculated one from the Alexandria database"}, "ground_state": {"method": "r²SCAN", "program": "dft", "energy_above_hull_meV_per_atom": 49, "magnetic_order": "none"}, "notes_on_the_results": {"notes": ["Every transition is moved up by 1.20 eV, which makes the least direct gap 2.20 eV, as in HSE06. The band gap in HSE06 is 2.15 eV, and without phonons nothing is absorbed between the two.", "The transition across r²SCAN's least direct gap, at the zone-boundary point k = (0.5, 0, 0), is weak: its Kane energy 2|p|²/m is 0.02 eV, as a mean over polarisations. No transition at that point up to 3.0 eV higher has a mean Kane energy of 1 eV.", "Some polarisation reaches 1 per μm at 2.21 eV, and at 2.31 eV all of them do, a spread of 0.10 eV. The first polarisation lies along b and the last at 10° from c, 90° apart.", "Up to 9 eV, the mean ε₂, smoothed by 0.1 eV, has 5 peaks, of which the lowest in energy and the most prominent are 4.4 at 2.5 eV, 2.5 at 2.9 eV, 2.5 at 3.7 eV and 5.6 at 7.7 eV.", "The mean index rises by 0.0637 from 656 to 486 nm, for an Abbe number of 21.3, which doesn't count, since the crystal absorbs at or near those wavelengths.", "Sunlight (AM1.5G) offers 11.5 mA/cm² above the band gap of 2.15 eV, of which a film 500 nm thick on a mirror, with no reflection at its front, absorbs 10.0. With only the radiative loss of a perfect absorber with that gap, a film's efficiency would be 17.1%. That is as uncertain as the absorption near the edge.", "The shift exceeds the gap that it corrects, so the strength of the absorption near the edge is uncertain. If p, d or f levels of Au form a band edge, spin–orbit coupling mixes them, which can brighten a weak or forbidden transition, though not one that parity forbids, and can shrink the spread between polarisations.", "Spin–orbit coupling, which is left out, widens the band gap by 0.06 eV, but hardly changes the least direct one.", "In hindsight, the test on AgO probably shows no error of HSE06's."]}, "run_times": {"this_property": ["HSE06 single point with band energies (20 atoms, 72 k-points, bands at 5 k-points): 30 s on 32 vCPUs (AMD EPYC).", "r²SCAN single point with independent-particle optics (20 atoms, 120 k-points, 60-point k-mesh for the optics, 181 bands, k·p interpolation between the k-points): 38 s on 16 vCPUs (AMD EPYC).", "r²SCAN single point with independent-particle optics (20 atoms, 120 k-points, 1 k-point for the optics, 27 empty bands): 19 s on 16 vCPUs (AMD EPYC).", "Together these used 31 vCPU-minutes."]}}